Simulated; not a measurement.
{"formula": "Cu6TaVS8", "space_group": "P-4m2", "property": "orbital make-up of the electronic states", "method": {"name": "r²SCAN, with Löwdin's projections of the states", "program": "our DFT code", "known_error": "In our tests on 61 crystals, our DFT code and VASP agreed within 0.05 eV on a centre and 1 point on a share nine times in ten, but another choice of orbitals often changes a share by 10 to 60% of itself, and typically moves a centre by 0.1 eV, or by 0.3 for an early metal's d and 0.7 for a metal's p."}, "notes": ["Our DFT code projects the states on free atoms' orbitals, made orthogonal by Löwdin's method, and our own script averages over energy, so counts and shares are approximate.", "A shell's centre is the mean energy of the middle 80% of its filled states, over all its element's atoms, and its marks are the means around their 10% and 90% points. Its count includes its share of the bonds, so a formally empty shell has one too.", "The shares of the highest filled and the lowest empty state are means over any states that are degenerate with them. Those within 0.3 eV can differ, since a flatter band nearby can outweigh that state.", "The rest of the states lies in shells that aren't named, such as most elements' outer s, or in no orbital, as between the atoms. Most metals' empty p shells aren't projected on, so their neighbours' counts and shares take in part of that weight.", "These states are calculated without spin–orbit coupling, which would split Ta 5d.", "The remaining notes are on the crystal's structure and ground state.", "r²SCAN puts Cu's and Ag's filled d levels too high, so such a compound's gap is typically 0.6 to 1.1 eV too narrow, and can close."], "values": {"filled_shells": {"Cu 3d": {"electrons_per_atom": 9.7, "centre_eV": -2.3, "lower_mark_eV": -4.2, "upper_mark_eV": -1.0}, "Ta 5d": {"electrons_per_atom": 4.0, "centre_eV": null, "lower_mark_eV": null, "upper_mark_eV": -1.4}, "V 3d": {"electrons_per_atom": 3.9, "centre_eV": -2.95, "lower_mark_eV": -6.9, "upper_mark_eV": -1.0}, "S 3p": {"electrons_per_atom": 4.7, "centre_eV": -3.71, "lower_mark_eV": -5.5, "upper_mark_eV": -0.9}}, "shares_within_0.3_eV_of_the_valence_band_top_percent": {"S 3p": 53, "Cu 3d": 44, "the rest": 3}, "shares_within_0.3_eV_of_the_conduction_band_bottom_percent": {"V 3d": 62, "S 3p": 22, "Cu 3d": 10, "Ta 5d": 1, "the rest": 5}, "shares_of_the_highest_filled_state_percent": {"S 3p": 55, "Cu 3d": 43, "the rest": 2}, "shares_of_the_lowest_empty_state_percent": {"V 3d": 60, "S 3p": 19, "Cu 3d": 11, "Ta 5d": 1, "the rest": 10}}, "structure": {"cell": {"a": 7.685, "c": 5.438}, "sites": [["Cu", "1a", 0, 0, 0], ["Cu", "1b", 0.5, 0.5, 0], ["Cu", "4i", 0.2461, 0.2461, 0.5], ["Ta", "1c", 0.5, 0.5, 0.5], ["V", "1d", 0, 0, 0.5], ["S", "4j", 0.2336, 0, 0.2647], ["S", "4k", 0.2546, 0.5, 0.2562]], "relaxed_in": "r²SCAN", "starting_structure": "a calculated one from the Materials Project"}, "ground_state": {"method": "r²SCAN", "program": "our DFT code", "energy_above_hull_meV_per_atom": 0, "magnetic_order": "none"}, "notes_on_the_results": {"notes": ["Part of Ta 5d lies far down, among the s bands, which pull its lower mark down to −9.6 eV, and can pull its centre too, which comes out at −3.86 eV, so neither is given as a value.", "Energies are from the valence-band top, and states are counted down to −12 eV, or −17 for Ta 5d, V 3d and S 3p. A shell may have gaps between its marks, so its centre is a mean and needn't be a level. Weight in a distant band can pull a mark far out, and the centre too."]}, "run_times": {"this_property": ["Our DFT code, r²SCAN single point with density of states (16 atoms, 80 k-points, 640-point k-mesh for the density of states): 40 s on 16 vCPUs (AMD EPYC)."]}}